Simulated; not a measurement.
{"title": "Diffusion of Ir through ordered Ti₂CN, by Ti vacancies", "series": ["Guests in ordered Ti₂CN, on the Ti site", "Ir in conducting nitrides, on a metal's site"], "method": "Plane-wave PAW DFT in our DFT code, in a neutral periodic cell of the ideal crystal, of fixed size, at 0 K, with no zero-point energy or spin–orbit coupling. The learned potential PET-OMat-S 1.0 proposed starting structures, and gives none of the values. r²SCAN relaxed them with quicker settings: a 2×2×2 k-mesh, a smearing of 0.2 eV, coarser grids, larger cores for a host's late metals, and plane waves that fade out around 390 eV. r²SCAN's energies are single points at those structures, on a 6×6×6 mesh (interpolated from a coarser one) with that cutoff at 570 eV and a search for lower electronic and magnetic states, and are extrapolated from a smearing of 0.1 eV to none. PBEsol, RPBE and optB86b-vdW gave single points on the coarse mesh, with spin only where r²SCAN has moments and with those structures stretched to each one's own lattice, and take r²SCAN's correction for the mesh.", "search": "The potential found 24 forms and tried 94 paths between them. r²SCAN then made 15 relaxations, screened the saddles that could matter by single points, and made 14 climbing-image elastic bands, from bent starts. No saddle's vibrations were calculated. The search allows one vacancy, within 5.4 Å of the guest, and at most one host atom on a wrong site, so it leaves out clusters of vacancies. This is diffusion through the perfect lattice, while in a real film grain boundaries are often much faster.", "definitions": "The migration barrier is the highest saddle of the lowest path found on which the guest can travel without end, over the defect's lowest form. The pair has to travel as a whole, so the vacancy must also get round the guest, or leave it and come back. A binding energy is positive where the two attract. The activation energies are the highest saddle over the lone guest on its site, with and without the cost of making the vacancy, and hold at low temperature while few guests are paired. But where a vacancy costs less than the binding energy, most guests on these sites are paired in equilibrium, so the one with equilibrium vacancies counts from the pair, and equals the migration barrier. Clusters aren't allowed for. A guest that prefers another sort of site has to pay that difference too. A removed host atom joins its own pure element (hexagonal close-packed Ti; diamond; N₂ gas), so energies for different sites aren't for one equilibrium. A relaxation volume is by how much the defect would swell the crystal at a fixed shape (which the bulk modulus also assumes), and directions are on the conventional cell's three axes.", "known_errors": "Against measurements, the main method's activation energies with equilibrium vacancies, taken at a pure element's chemical potential or midway between the two and not at these records' narrower limits, were 51% off on average (2.25 eV, and at worst 101% too high, for Mo in MoSi₂) for 10 cases in TiC, ZrC, NbC, NiAl, MoSi₂, TiSi₂, CoSi₂ and TiN, and 9 were too high. That misses our mark for the values. The other functionals erred alike. The cell's size and the search's limits explain a part. The rest, which wasn't tested, is probably that real samples are off stoichiometry, and diffuse by clusters of defects or along boundaries. So diffusion in a real film may be many decades faster. The barrier wasn't checked apart from the other terms. In tests, a final mesh 1.6 times as dense moved 9 barriers by 0.01 eV on average (0.4% of their size, and 0.03 eV at most), and 21 vacancies' formation energies by 0.03 eV on average (1.4% of their size, and 0.13 eV at most). Cells of twice the size moved 14 barriers by 0.09 eV on average (3.0% of their size, and 0.39 eV at most), and 12 vacancies' formation energies by 0.07 eV on average (2.3% of their size, and 0.29 eV at most). VASP in our DFT code's place moved 7 barriers by 0.01 eV on average (0.3% of their size, and 0.02 eV at most), and 4 vacancies' formation energies by 0.01 eV on average (0.3% of their size, and 0.02 eV at most). The search can miss a lower path or form. Of 53 routes that a test searched again, twice as hard and with other potentials, 4 ended with a saddle or a resting form over 0.1 eV lower, and 2 with one that much higher, by up to 23% of the barrier. Binding energies are less sure in proportion. The denser mesh moved 7 of them by 0.03 eV on average (9% of their size, and 0.06 eV at most), and the larger cells moved 10 by 0.04 eV (10%, and 0.14 eV at most).", "host": {"name": "ordered Ti₂CN", "structure": "rock salt with C and N in the γ-LiFeO₂ order, as a model of the random alloy", "space_group": "I4_1/amd (141)", "r²SCAN lattice constants, Å": [4.272, 4.272, 8.582], "r²SCAN bulk modulus, GPa": 280, "supercell": "128 sites, at least 12.08 Å from their images", "formation energy, eV per atom": {"r²SCAN": -1.54, "PBEsol": -1.47, "RPBE": -1.24, "optB86b-vdW": -1.49}, "r²SCAN mean Bader charges, e": {"Ti": 1.83, "C": -1.9, "N": -1.76}}, "values": {"migration barrier, eV": {"r²SCAN": 4.16, "PBEsol": 4.31, "RPBE": 3.81, "optB86b-vdW": 4.2}, "vacancy's formation energy, eV": {"against pure Ti": {"r²SCAN": 5.65, "PBEsol": 6.03, "RPBE": 5.2, "optB86b-vdW": 5.8}}, "activation energy with equilibrium vacancies, eV": {"against pure Ti": {"r²SCAN": 9.39, "PBEsol": 9.92, "RPBE": 8.6, "optB86b-vdW": 9.58}}, "binding energy of the lowest pair, eV": {"r²SCAN": 0.42, "PBEsol": 0.43, "RPBE": 0.42, "optB86b-vdW": 0.41}, "activation energy at a fixed concentration of vacancies, eV": {"r²SCAN": 3.75, "PBEsol": 3.89, "RPBE": 3.39, "optB86b-vdW": 3.79}, "r²SCAN binding energy of a pair 5.25 Å apart, partly with the quicker settings, eV": 0.04, "the path's highest hop that moves the guest": {"note": "Only converged hops that the travel needs count here, and not any that merely lead to its start, so the printed path can have a higher one.", "in which": "the guest moves 3.01 Å", "its top over the lowest pair, eV": {"r²SCAN": 3.04, "PBEsol": 3.0, "RPBE": 2.78, "optB86b-vdW": 2.91}}, "directions": "That barrier is for travel in all three dimensions.", "agreement": "r²SCAN, PBEsol, RPBE and optB86b-vdW put the migration barrier from 3.81 to 4.31 eV, a spread of 12% of r²SCAN's value."}, "rates": {"about": "Each is log₁₀ of a rate in s⁻¹, as ν exp(−E/kT) with that functional's energy. ν is 6.9 THz, the frequency in a sine-shaped well of the limiting hop's r²SCAN height, length and mass. That leaves out the entropy and the number of equivalent hops, which can add two or more decades, and an error of 0.1 eV is 0.75 decades at 400 °C.", "one pair's passages over the highest saddle": {"100 °C": {"r²SCAN": -43.4, "PBEsol": -45.4, "RPBE": -38.6, "optB86b-vdW": -43.9}, "400 °C": {"r²SCAN": -18.3, "PBEsol": -19.5, "RPBE": -15.7, "optB86b-vdW": -18.6}, "800 °C": {"r²SCAN": -6.7, "PBEsol": -7.4, "RPBE": -5.1, "optB86b-vdW": -6.9}}}, "the lowest form, in r²SCAN": {"form": "The guest is on a site of Ti, 0.1 Å from its centre. Empty site: Ti (4.3 Å from the guest).", "guest's nearest atoms' distances, Å": {"C": [2.08, 2.16, 2.16], "N": [2.1, 2.16, 2.25]}, "guest's Bader charge, e": 0.76, "guest's Bader volume, Å³": 13.3, "guest's moment, μB": 0.0, "relaxation volume, Å³": -1.0, "atoms around the guest (x y z from it, Å)": "C 0.05 0.00 2.08; N 2.10 0.00 -0.10; C 0.05 -2.15 -0.11; C 0.05 2.15 -0.11; N -2.16 0.00 -0.12; N 0.04 0.00 -2.25; Ti 0.06 -2.14 1.99; Ti 0.06 2.14 1.99; Ti -2.10 0.00 2.04; Ti -2.09 -2.11 -0.14; Ti -2.09 2.11 -0.14; Ti 2.25 0.00 2.01; Ti 2.23 2.08 -0.13; Ti 2.23 -2.08 -0.13; Ti 0.06 2.12 -2.24; Ti 0.06 -2.12 -2.24; Ti -2.08 0.00 -2.29; Ti 2.26 0.00 -2.26"}, "the highest saddle, in r²SCAN": {"on a hop in which": "an atom of Ti moves 2.86 Å", "that atom's nearest atoms' distances, Å": {"N": [1.84, 2.23], "C": [1.95, 2.11]}, "guest's nearest atoms' distances, Å": {"C": [1.98, 2.09, 2.2], "N": [2.11, 2.19], "Ti": [2.53]}, "guest's Bader charge, e": 0.44, "guest's Bader volume, Å³": 13.9, "guest's moment, μB": 0.0, "relaxation volume, Å³": 7.1, "atoms around the guest (x y z from it, Å)": "C 0.13 -0.13 1.97; C 0.12 2.05 -0.35; N -2.08 -0.12 -0.36; N 2.14 -0.23 -0.39; C 0.20 -2.17 -0.33; Ti 0.95 -1.18 -2.02; Ti 0.14 2.04 1.83; Ti -2.02 -0.14 1.86; N -0.10 0.11 -2.80; Ti -1.99 1.99 -0.38; Ti 0.13 -2.27 1.80; Ti 2.27 -0.15 1.82; Ti 2.24 1.95 -0.44; Ti -1.96 -2.22 -0.45; Ti 0.14 2.02 -2.51; Ti -2.04 -0.13 -2.56; N -2.00 2.00 1.82; Ti 2.40 -2.39 -0.27; N 2.25 1.99 1.79; N -2.00 -2.25 1.79"}, "path": {"about": "Energies here are r²SCAN's with the quicker settings, over form A, which is the lowest with the final ones. These hops can be repeated without end, and each round advances the guest by 2.14 Å along [0 1 0] on average.", "forms": {"A": {"energy, eV": 0.0, "form": "The guest is on a site of Ti, 0.1 Å from its centre. Empty site: Ti (4.3 Å from the guest)."}, "B": {"energy, eV": -0.01, "form": "The guest is on a site of Ti, 0.15 Å from its centre. Empty site: Ti (2.9 Å from the guest)."}, "C": {"energy, eV": 0.25, "form": "The guest is on a site of Ti, 0.08 Å from its centre. Empty site: Ti (3.0 Å from the guest)."}, "D": {"energy, eV": 0.26, "form": "The guest is on a site of Ti, 0.09 Å from its centre. Empty site: Ti (3.0 Å from the guest)."}}, "hops": [{"from": "B", "to": "C", "in which": "the guest moves 2.87 Å", "top, eV": 3.72}, {"from": "C", "to": "D", "in which": "an atom of Ti moves 2.86 Å", "top, eV": 4.12}, {"from": "D", "to": "D", "in which": "the guest moves 3.01 Å", "top, eV": 3.01}, {"from": "D", "to": "C", "in which": "an atom of Ti moves 2.86 Å", "top, eV": 4.12}, {"from": "C", "to": "B", "in which": "the guest moves 2.87 Å", "top, eV": 3.72}]}, "run_times": ["r²SCAN relaxation of the perfect supercell, in our DFT code (128 atoms): 63 s on 16 vCPUs (AMD EPYC).", "r²SCAN single points at the full cutoff, on the fine mesh with a search for lower electronic states, and on the coarse mesh, in our DFT code, 10 runs (127 to 128 atoms): 31 to 52 s each on one H100.", "single points in PBEsol, RPBE, optB86b-vdW, in our DFT code, 4 runs (127 to 128 atoms): 10 to 75 s each on one H100.", "relaxations of a reference crystal or molecule in each functional, in our DFT code, 10 runs (1 to 8 atoms): 7 to 167 s each on 8 vCPUs (AMD EPYC).", "a search for forms and paths with the learned potential PET-OMat-S 1.0, which only proposes structures (127 atoms): 607 s on 8 vCPUs (Intel Xeon).", "a stretch of the search for the lowest path, which is many r²SCAN relaxations and elastic bands, in our DFT code (127 atoms): 539 s on one H100.", "a search for single sites' forms with the learned potential PET-OMat-S 1.0, which only proposes structures, 2 runs (127 to 128 atoms): 82 to 212 s each on 4 vCPUs (AMD EPYC, Intel Xeon).", "r²SCAN relaxations of one site, in our DFT code, 2 runs (127 to 128 atoms): 186 to 420 s each on 8 vCPUs (AMD EPYC, AMD EPYC 9755)."]}